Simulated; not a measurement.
{"property": "core-level binding energies and their shifts (XPS)", "surface": "Si(111), with one CH₃ on each top Si atom", "species": "H2O2 (hydrogen peroxide), after a reaction on the surface. It is split into H2O (with no bond to the surface) and O (bonded to the surface's Si). Within the adsorbate 1 O–O and 1 O–H bonds opened and 1 O–H bond formed. Within the slab 1 Si–Si bond opened.", "structure_from": "r²SCAN+rVV10 in our DFT code relaxed it, after a search with a learned potential. That search was for the whole adsorbate and met this product on the way, so other products may lie lower, and the barrier to it wasn't calculated. In that functional it lies at -4.47 eV from the clean slab and the free adsorbate.", "series": ["Core levels of the products of the adsorption of oxidants on Si(111), with one CH₃ on each top Si atom, changing the oxidant", "Core levels of the products of the adsorption of H2O2 on Si(111), changing how the surface is ended"], "slab": "The slab was cut from the bulk crystal, with 3 bilayers and an H-capped back. The lowest bilayer and its H are held. Here its cell has 54 Si, 38 H, 9 C and 2 O in all, on 1.15 nm², which makes 0.87 of the added species per nm².", "definition": "A binding energy is the energy that takes one electron out of that atom's core shell, with the other electrons relaxed and the nuclei held, as in the main line of an X-ray photoelectron spectrum (XPS). It counts from the clean face's vacuum level, with the substrate's own lines held where they are on the clean face, as spectra are aligned in practice. A measured spectrum counts from the sample's Fermi level, and so lies several eV lower, so it's the distances between the lines here, the substrate's included, that compare with one. A shift is this line less the other, so that a positive one is a higher binding energy. Its initial-state part is the change in the depth of the shell's Kohn–Sham level without a hole, and its final-state part is the rest, which is negative where the hole is better screened. Satellites, multiplets and vibrations are left out.", "method": "Plane-wave PAW DFT in VASP 6.6.1, in r²SCAN, HSE06 and PBEsol, all on that one structure, with a cutoff of 450 eV, real-space projectors, Gaussian smearing of 0.05 eV, a shifted 2×2 mesh, and the Coulomb kernel cut off across the vacuum. The PAW files are Si_GW, H, C and O. Each energy is the difference of two self-consistent total energies, with and without the hole (ΔSCF). The hole is spherical and has no spin, and the rest of the core is frozen. The runs have no spin. The electron leaves the slab. Our own classical correction turns the thin slab, with a hole in every cell, into a thick solid with one hole. It treats the hole as a charge in a layered dielectric (after Komsa and Pasquarello, Phys. Rev. Lett. 110, 095505, 2013), whose permittivity is the slab's own answer to a field in r²SCAN. With a hole the bands' fillings are held, with few or no empty bands, so VASP's warnings of too few bands and of their order are expected. The energy is minimised until a step gains under 3 meV, or for at most 16 steps (twice, if those still gain over 30), in PBEsol from the ground state's orbitals, and then in each other functional from the last one's. That aims at the state which grows out of the ground state, though where the hole pulls an empty level down, electrons can drift into it. HSE06 took one point of that mesh, plus r²SCAN's change from there to the whole mesh. Charges are Bader's, from critic2, and count the hole's own. They're only a rough guide to a shift, since a hole makes its atom's basin swell, and the border between two atoms of one element moves easily. So a species' gain of Bader electrons overstates what the hole draws from the slab, most of all where its atom is bonded to the surface. A bond here is a distance within about 0.4 Å of the sum of two covalent radii.", "scale": "The calculation gives only differences, so each functional is made to match one measured line of each element, which no shift depends on: O 1s at 539.9 eV in H2O gas (as given by Ozaki et al., 2016); Si 2p3/2 at 107.1 eV in SiH4 gas (our estimate from the 107.3 eV that Ozaki et al., 2016 give for Si 2p, which we take for the doublet's centre).", "known_errors": "Our lab check was on bare and ended faces of Si, Ge, diamond and SiC, small organic molecules on Si and Ge, and bare III–V faces. r²SCAN missed 31 measured shifts between two lines of one element in one sample by 0.12 eV on average, or 25% of their mean size (HSE06 by 0.12 eV and PBEsol by 0.14 eV), and by 0.6 at most, and had the right sign in 24 of the 25 of 0.2 eV or more. It missed 6 distances between lines of unlike elements by 0.17 eV on average, or 0.06% (HSE06 by 0.16 eV and PBEsol by 0.24 eV), and by 0.3 at most. In a change of those from one species or surface to another it missed by 0.23 eV, or 25% of the changes' mean size. That met our own marks. On the molecules by which we chose the PAW files, r²SCAN's shifts differed on average from those of all-electron PySCF, whose whole core relaxes, by 0.03 eV for O (2%; 8 molecules; 0.05 eV in the final-state part alone) and 0.18 eV for Si (7%; 6 molecules; 0.11 eV in the final-state part alone). In tests on a few insulators and semiconductors, a line moved by 0.03 eV on average and 0.16 at most with the holes twice as far apart, at the same coverage (21 holes, in PBEsol); by 0.03 eV on average and 0.10 at most with a thicker slab (9 holes, in PBEsol); by 0.01 eV on average and 0.08 at most with a finer k-mesh (15 holes, in PBEsol); by 0.03 eV on average and 0.13 at most with a cutoff of 600 eV and exact projectors (9 holes, in r²SCAN). No shift of a surface species from a free molecule was checked against measurements, and such a one also has the error of the face's vacuum level. The lines are for this coverage, and include the field of the species in the other cells. In three PBEsol tests outside metals, a quarter of the coverage moved a line by 0.14 to 0.37 eV, or 14 to 27% of the species' change to the vacuum level. A line also depends on its structure: bonds 0.02 Å shorter moved one molecule's Hf 4f by 0.22 eV.", "substrate": {"about": "Its own lines are of a hole on one atom near the clean slab's middle, which is only 5 Å under its outermost atoms, moved by their initial-state shifts to the mean of that element's atoms there.", "binding_energy_eV": {"Si 2p3/2": {"r²SCAN": 103.05, "HSE06": 103.15, "PBEsol": 103.2}}, "electronic_permittivity_in_the_slab's_middle_in_r²SCAN": 10.7, "change_of_the_vacuum_level_from_the_clean_face's_in_r²SCAN_eV": 0.13}, "lines": [{"line": "O 1s", "atom": "O1", "which_is": "O, bonded to 2 Si of the surface", "atoms_like_it_with_itself": 1, "bond_lengths_ang": {"surface Si": [1.63, 1.65]}, "height_over_the_clean_face's_outermost_heavy_atom_ang": -1.6, "binding_energy_eV": {"r²SCAN": 534.84, "HSE06": 534.76, "PBEsol": 534.9}, "shifts": [{"from": "free H2O2's O bonded to H and O", "eV": {"r²SCAN": -6.04, "HSE06": -6.14, "PBEsol": -6.07}, "initial-state_part_in_r²SCAN_eV": -2.46, "final-state_part_in_r²SCAN_eV": -3.58}], "in_r²SCAN": {"bader_charge_without_and_with_the_hole_e": [-1.65, -0.98], "species'_gain_of_bader_electrons_with_the_hole": 0.32, "correction_for_the_hole's_images_already_included_eV": 2.48}}, {"line": "O 1s", "atom": "O2", "which_is": "O in H2O (which has no bond to the surface), bonded to 2 H", "atoms_like_it_with_itself": 1, "bond_lengths_ang": {"H": [0.96, 0.96]}, "height_over_the_clean_face's_outermost_heavy_atom_ang": 2.7, "doubt": "Its energy was slow to settle, probably as electrons drifted into a level that the hole pulls down. So every functional's value may include some or all of that transfer, and a measured line may be split, or lie higher. ", "binding_energy_eV": {"r²SCAN": 537.98, "HSE06": 537.99, "PBEsol": 537.88}, "shifts": [{"from": "free H2O2's O bonded to H and O", "eV": {"r²SCAN": -2.89, "HSE06": -2.91, "PBEsol": -3.09}, "initial-state_part_in_r²SCAN_eV": -1.77, "final-state_part_in_r²SCAN_eV": -1.12}], "in_r²SCAN": {"bader_charge_without_and_with_the_hole_e": [-1.24, -0.78], "species'_gain_of_bader_electrons_with_the_hole": 0.13, "correction_for_the_hole's_images_already_included_eV": 3.32}}, {"line": "Si 2p3/2", "atom": "Si3", "which_is": "surface Si bonded to 3 Si, and to O of the species", "atoms_like_it_with_itself": 1, "bond_lengths_ang": {"Si": [2.32, 2.32, 2.36], "species O": [1.65]}, "height_over_the_clean_face's_outermost_heavy_atom_ang": -2.7, "binding_energy_eV": {"r²SCAN": 103.6, "HSE06": 103.68, "PBEsol": 103.68}, "shifts": [{"from": "the substrate's own line", "eV": {"r²SCAN": 0.55, "HSE06": 0.53, "PBEsol": 0.48}, "initial-state_part_in_r²SCAN_eV": 0.19, "final-state_part_in_r²SCAN_eV": 0.36}], "in_r²SCAN": {"bader_charge_without_and_with_the_hole_e": [0.66, -0.39], "correction_for_the_hole's_images_already_included_eV": 2.43}}, {"line": "Si 2p3/2", "atom": "Si4", "which_is": "surface Si bonded to C and 2 Si, and to O of the species", "atoms_like_it_with_itself": 1, "bond_lengths_ang": {"C": [1.88], "Si": [2.33, 2.33], "species O": [1.63]}, "height_over_the_clean_face's_outermost_heavy_atom_ang": -1.6, "binding_energy_eV": {"r²SCAN": 103.93, "HSE06": 103.97, "PBEsol": 103.95}, "shifts": [{"from": "the substrate's own line", "eV": {"r²SCAN": 0.88, "HSE06": 0.82, "PBEsol": 0.75}, "initial-state_part_in_r²SCAN_eV": 0.27, "final-state_part_in_r²SCAN_eV": 0.61}], "in_r²SCAN": {"bader_charge_without_and_with_the_hole_e": [1.52, 0.47], "correction_for_the_hole's_images_already_included_eV": 2.49}}], "agreement_of_the_functionals": {"shifts_whose_sign_they_agree_on": 4, "shifts_whose_sign_they_disagree_on": 0, "their_mean_span": "0.12 eV, or 5% of the shifts' mean size"}, "clean_face's_top_atoms'_binding_energies_in_r²SCAN_eV": ["Si bonded to C and 3 Si, 1.9 Å deep: 103.33", "Si bonded to 4 Si, 2.7 Å deep: 102.95"], "structure": {"about": "In Å, with z along the outward normal. The atoms with lines are numbered, and the rest of the species and the slab's nearest atoms follow.", "cell_ang": [[11.531, 0.0, 0.0], [-5.766, 9.986, 0.0], [0.0, 0.0, 24.0]], "atoms": ["O1 0.00 0.00 0.00", "O2 1.74 -0.01 4.30", "Si3 0.01 -1.26 -1.06", "Si4 0.00 1.63 0.00", "H 0.90 -0.04 4.76", "H 1.74 -0.81 3.76", "C -0.07 2.01 1.84", "H 1.60 -0.95 1.72", "Si -1.95 -2.24 -0.30", "Si 1.98 -2.23 -0.32", "Si -1.93 2.38 -1.05", "Si 1.95 2.37 -1.05", "Si 0.01 -0.97 -3.40", "H 2.84 -2.17 2.06", "H -0.99 1.59 2.23", "H 0.76 1.53 2.35", "C 1.89 -1.99 1.57", "H -0.05 3.07 2.09", "H 1.12 -2.62 2.03", "H -1.37 -1.17 1.86", "H 2.85 1.02 2.06", "C -1.85 -2.12 1.60", "H 4.46 0.32 2.01", "Si -1.93 4.58 -0.28", "Si 1.95 4.57 -0.27", "C 3.85 1.15 1.64"]}, "run_times": ["the ground state of a slab in VASP, in PBEsol and then r²SCAN, with its answer to a field (103 atoms): 524 s on 16 vCPUs (AMD EPYC).", "the ground state of a slab in VASP, in PBEsol and then r²SCAN and then HSE06 (103 atoms): 530 s on 16 vCPUs (AMD EPYC).", "a core hole of a slab in VASP, in PBEsol and then r²SCAN, 4 runs (103 atoms): 245 to 360 s each on 16 vCPUs (AMD EPYC, Intel Xeon).", "a core hole of a slab in VASP, in PBEsol and then r²SCAN and then HSE06, 4 runs (103 atoms): 350 to 534 s each on 16 vCPUs (AMD EPYC)."]}